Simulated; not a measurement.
{"formula": "LaY3", "space_group": "Cmcm", "property": "a calculation that gave no result", "of": {"calculation": "magnetocrystalline anisotropy", "settings": {"functional": "r2SCAN", "self-consistent": false}}, "method": {"name": "magnetocrystalline anisotropy, for the crystal as relaxed in r²SCAN", "program": "dft"}, "caution": "The crystal's structure or ground state is in some doubt; see the notes after the results.", "structure": {"cell": {"a": 7.385, "b": 12.817, "c": 5.911}, "sites": [["La", "4c", 0, 0.0836, 0.25], ["Y", "4c", 0, 0.584, 0.25], ["Y", "8g", 0.2513, 0.8314, 0.25]], "relaxed_in": "r²SCAN", "starting_structure": "a calculated one from the Alexandria database"}, "ground_state": {"method": "r²SCAN", "program": "dft", "energy_above_hull_meV_per_atom": 26, "magnetic_order": "ferromagnetic", "kind_of_order_is_decided_in_this_method": false}, "notes_on_the_results": {"notes": ["The anisotropy is not settled, since the spins' response to spin–orbit coupling could not be solved.", "The remaining notes are on the crystal's structure and ground state.", "The magnetic order is undecided, since the lowest states are too close to rank with confidence. DFT often gives a metal weak moments that the real one lacks, so this one's may not be real."]}, "run_times": {"this_calculation": ["r²SCAN single point with force-theorem magnetic anisotropy, stopped by an error (8 atoms, 175 k-points, spin-polarised): 75 s on 16 vCPUs (Intel Xeon)."]}}